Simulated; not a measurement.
{"formula": "Sr2ZnBiP", "space_group": "P2_1/m", "property": "point defect", "of": {"defect": "O on Bi's site"}, "method": {"name": "r²SCAN+rVV10 supercell at one k-point, searched from several starting structures in PBEsol, corrected for its size, and set against HSE06's band edges", "program": "VASP 6.6.1, with our DFT code for the band edges and the permittivity, and pydefect 0.10.1 for the correction"}, "notes": ["Charges from +1 to −3 were calculated, in a supercell of 50 atoms whose images lie 11.2 Å apart. There, at one mean-value k-point, away from Γ, VASP relaxed 22 defect structures with PBEsol, and then, with r²SCAN+rVV10, the best at each charge that the defect held. A relaxation stops, often at its first step in the second functional, once it is predicted to gain under 4 meV more in the first or 8 meV in the second, and that gain is counted. One that runs out of steps may have up to 50 meV left. The size correction (after Kumagai and Oba) uses a static permittivity of 13 to 20 by axis.", "O₂ is taken as no richer than at 1000 K and 1 bar, and all else is at 0 K.", "Only the nearest neighbours are listed, so longer bonds may be left out.", "The remaining notes are on the crystal's structure and ground state.", "Without spin–orbit coupling, the gap in r²SCAN+rVV10 of a compound of Pb, Bi or Po can be far wider than the real one, as it is in PbTe and Bi₂Te₃.", "With spin–orbit coupling a gap in r²SCAN+rVV10 is usually too narrow, so it needn't be nearer the real one than the gap without."], "caution": "Some of these results are doubtful; see the notes after them.", "values": {"host_band_gap_eV": 0.84, "stable_charges": [1, -1, -2], "transition_levels": [{"charges": "+1/-1", "above_valence_band_eV": 0.25, "below_conduction_band_eV": 0.59}, {"charges": "-1/-2", "above_valence_band_eV": 0.54, "below_conduction_band_eV": 0.3}], "formation_energy_with_fermi_level_at_valence_band_top_eV": {"+1": 2.87, "-1": 3.37, "-2": 3.91, "-3": 4.85}, "formation_energy_with_fermi_level_in_mid_gap_eV": 2.95, "growth_for_these_energies": {"favours_the_defect": "most", "chemical_potentials_from_elements_at_0_K_eV": {"O": -4.91, "Bi": -0.58}, "in_equilibrium_with": ["solid Sr₄Bi₃ (structure by analogy)", "solid Sr₄Bi₂O from the Materials Project"]}, "unpaired_electrons": {"+1": 0, "-1": 0, "-2": 1}, "capture_of_a_carrier": {"charge_before": -2, "captures": "hole", "zero_phonon_line_eV": 0.54, "relaxation_energy_eV": 0.31, "mean_phonon_energy_meV": 24, "huang_rhys_factor": 12.8, "classical_barrier_to_nonradiative_capture_eV": 0.04, "emission_peak_if_radiative_eV": null, "emission_width_at_300_K_eV": null}}, "structure": {"cell": {"a": 7.585, "b": 4.484, "c": 9.378, "beta": 106.74}, "sites": [["Sr", "2e", 0.1946, 0.25, 0.3932], ["Sr", "2e", 0.2259, 0.25, 0.9733], ["Zn", "2e", 0.5191, 0.25, 0.74], ["Bi", "2e", 0.6938, 0.25, 0.3014], ["P", "2e", 0.8286, 0.25, 0.8235]], "relaxed_in": "r²SCAN+rVV10", "starting_structure": "a calculated one from the Alexandria database"}, "ground_state": {"method": "r²SCAN+rVV10", "program": "our DFT code", "energy_above_hull_meV_per_atom": 3, "magnetic_order": "none"}, "notes_on_the_results": {"notes": ["Aligned by the mean electrostatic potential, HSE06's valence-band top lies 0.18 eV below r²SCAN+rVV10's, and its conduction-band bottom 0.12 eV above r²SCAN+rVV10's, whose gap is 0.54 eV with the supercell's settings. These values leave out spin–orbit coupling, which narrows the ground state's gap by 0.14 eV. Unless it is said below, a deep level stays put while those edges move, so its depth changes by that edge's shift.", "The level (+1/−1) takes more than one electron at once (negative U), and there the charge 0 lies 0.22 eV higher with its hole self-trapped (and its self-interaction taken out).", "At a charge of +1, it has 1 Zn at 1.93 Å and 3 Sr at 2.39 to 2.51 Å, where Bi had 2 Zn at 2.73 Å and 5 Sr at 3.54 to 3.64 Å (of which 2 Sr are now 4.43 to 4.55 Å away and 1 Zn is now 3.72 Å away), and lies 1.5 Å off the site, and one Zn atom has moved 2.4 Å towards the defect's site, and one Bi and one P have formed a bond of 2.82 Å. At a charge of −1, it has 1 Zn at 1.88 Å and 3 Sr at 2.43 to 2.56 Å, where Bi had 2 Zn at 2.73 Å and 5 Sr at 3.54 to 3.64 Å (of which 2 Sr are now 4.45 to 4.61 Å away and 1 Zn is now 3.81 Å away), and lies 1.5 Å off the site, and one Zn atom has moved 2.9 Å towards the defect's site. At a charge of −2, with one unpaired electron and 49% of the atoms' spin on two Zn and one O, it has 1 Zn at 1.92 Å and 3 Sr at 2.38 to 2.54 Å, where Bi had 2 Zn at 2.73 Å and 5 Sr at 3.54 to 3.64 Å (of which 2 Sr are now 4.41 to 4.60 Å away and 1 Zn is now 3.78 Å away), and lies 1.6 Å off the site, and one Zn atom has moved 2.8 Å towards the defect's site.", "These energies put the crystal 3 meV per atom above its competing phases of other formulas, which is within the functional's error, so it is taken as level with them, which narrows the chemical potentials' range or fixes them.", "At a charge of −2 the defect can capture a hole from the valence-band top, which frees 0.54 eV. The atoms then move, by 3.8 amu^½ Å in mass-weighted distance, and give 0.31 eV to phonons, so the emission peaks at 0.23 eV. Of that relaxation, 0.08 eV is the correction for the cell's size, mostly for the ions' polarisation beyond it. The motion and its forces are only those within the cell. By the forces that set off that motion, the phonons' mean energy is 24 meV, and so the Huang–Rhys factor is 13. That makes the band 0.20 eV wide at half its height in the cold, and 0.31 eV at 300 K. The two states' parabolas cross 0.04 eV up, which is the classical barrier to capture without light. Any error in HSE06's gap passes into these energies. Stiff modes rule the phonons' mean energy, so the Huang–Rhys factor is a lower bound. By these energies so much of what the capture frees goes to phonons that it would hardly give light, so its peak and width are only for information. In our tests in GaN, this method's emission peaks were 0.15 to 0.9 eV too low.", "That near the conduction-band bottom, and at so high a charge, (−1/−2) may not lie in the gap at all, given the error of the correction for the cell's size.", "With the Fermi level at the valence-band top, the formation energy is 3.34 eV at a charge of 0. By these runs that charge is never stable."], "on_the_method": {"known_error": "Twenty donors' levels were 0.15 eV from measured ones on average, but the seven deeper than 0.1 eV were 0.4 off and the worst 1.4; formation energies were 0.5 eV off for Schottky and Frenkel pairs, nearly all in halides, and a like calculation of neutral oxygen vacancies was 0.8 eV off."}}, "run_times": {"this_property": ["Our DFT code, r²SCAN single point, 2 runs (10 atoms): 10 s (36 k-points) and 22 s (120 k-points) on 4 vCPUs (AMD EPYC).", "Our DFT code, r²SCAN single point with band energies (10 atoms, 72 k-points, bands at 134 k-points): 13 s on 16 vCPUs (AMD EPYC).", "Our DFT code, r²SCAN single point with band energies, 2 runs (10 atoms, 72 k-points): 16 s (bands at 16 k-points) and 16 s (bands at 15 k-points) on 4 vCPUs (AMD EPYC).", "Our DFT code, HSE06 single point with band energies (10 atoms, 50 k-points, bands at 1 k-point): 1.7 min on 16 vCPUs (AMD EPYC).", "Our DFT code, r²SCAN single point with band energies (10 atoms, 72 k-points, bands at 4 k-points): 19 s on 4 vCPUs (Intel Xeon).", "Our DFT code, r²SCAN DFPT Γ-point phonons, permittivity and Born charges with their ground state (10 atoms, 120 k-points, further k-points of its own for the field's response): 1.9 min on 16 vCPUs (AMD EPYC).", "pydefect, finite-size charge corrections, 27 runs: 2 to 4 s each on 4 vCPUs, summing to 68 s.", "Its runs, timed or not, include those on the perfect crystal, and any on an element, but not those behind its hull of competing phases."]}}